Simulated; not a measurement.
{"formula": "AcGeIrO6", "space_group": "P-31c", "property": "refractive index and optical absorption", "method": {"name": "r²SCAN by independent particles, moved to HSE06's gap, without excitons, local fields, phonons or spin–orbit coupling", "program": "dft", "known_error": "In our test on PbTe, whose gap spin–orbit coupling nearly closes, this method falsely made it a solar cell of 28% efficiency."}, "notes": ["Spin–orbit coupling, which is left out, may change the gap and this spectrum.", "The onsets share the error of HSE06's gap. In our one test on a magnet of a 4d or 5d metal HSE06's gap was about 2 eV wider than the measured one, and in 44 magnetic insulators of 3d metals it missed by 0.7 eV on average.", "Coordinates of k are in the reciprocal axes of the conventional cell.", "The remaining notes are on the crystal's structure and ground state.", "The ground state's two gaps alone don't show whether spin–orbit coupling has inverted the bands.", "With spin–orbit coupling a gap in r²SCAN is usually too narrow, unless the bands are inverted, so it needn't be nearer the real one than the gap without.", "The magnetic orders were compared without spin–orbit coupling, which is strong on Ir, and can change which is lowest.", "r²SCAN can choose the wrong magnetic order, or give one to a crystal that really has none."], "caution": "Some of these results are doubtful; see the notes after them.", "values": {"refractive_index_at_long_wavelengths": 2.34, "electronic_permittivity": 5.47, "refractive_index_at_589_nm": 1.95, "refractive_index_at_589_nm_by_polarisation": {"across c": 1.67, "along c": 2.51}, "birefringence_at_long_wavelengths": 0.254, "birefringence_at_589_nm": 0.846, "abbe_number": null, "onset_of_direct_absorption_at_1_per_μm_eV": 1.72, "onset_above_band_gap_eV": 0.11, "onset_of_direct_absorption_at_10_per_μm_eV": 1.72, "direct_absorption_at_589_nm_per_μm": 11, "efficiency_of_an_ideal_solar_cell_0.5_μm_thick_by_direct_absorption_percent": 24.0}, "structure": {"cell": {"a": 5.138, "c": 10.731}, "sites": [["Ac", "2b", 0, 0, 0], ["Ge", "2c", "1/3", "2/3", 0.25], ["Ir", "2d", "2/3", "1/3", 0.25], ["O", "12i", 0.0091, 0.386, 0.1497]], "relaxed_in": "r²SCAN", "starting_structure": "a calculated one from the Alexandria database"}, "ground_state": {"method": "r²SCAN", "program": "dft", "energy_above_hull_meV_per_atom": 15, "magnetic_order": "antiferromagnetic"}, "notes_on_the_results": {"notes": ["Spin–orbit coupling takes much of r²SCAN's gap, so this spectrum, which lacks it, may be far from the real one.", "Every transition is moved up by 1.20 eV, which makes the least direct gap 1.72 eV, as in HSE06. The band gap in HSE06 is 1.60 eV, and without phonons nothing is absorbed between the two.", "The transition across r²SCAN's least direct gap, at a point near k = (0.33, 0.3, 0.47), is weak: its Kane energy 2|p|²/m is 0.05 eV, as a mean over polarisations (0.08 across c and 0.00 along c). No transition at that point up to 3.0 eV higher has a mean Kane energy of 1 eV. But absorption is strong just above that gap, so the transition across the least direct gap doesn't describe the edge.", "Some polarisation reaches 1 per μm at 1.72 eV, and at 2.15 eV all of them do, a spread of 0.43 eV. By axis, it is first reached at 1.72 eV across c and 2.15 eV along c.", "Up to 9 eV, the mean ε₂, smoothed by 0.1 eV, has peaks of 5.9 at 1.8 eV, 3.8 at 3.9 eV, 1.3 at 5.6 eV and 5.7 at 7.6 eV.", "Light of 589 nm lies above the direct gap, so the index there is the real part of a complex one, which we haven't tested and which can change fast with the wavelength. The mean index doesn't rise from 656 nm to 486, where it is 2.13 and 2.10, so it has no Abbe number.", "The mean indices, the absorption, its onsets and the efficiency are from n and k averaged over the three principal polarisations, whose permittivities are the eigenvalues of the complex tensor. The electronic permittivity is the mean of those eigenvalues in the static limit, and so needn't be the mean index squared. At 589 nm the three polarisations have indices of 1.67, 1.67 and 2.51, and coefficients 4πk/λ of 16, 16 and 0.18 per μm. Where the polarisations differ much, a real film or powder can be far from their mean, depending on its grains' size and orientation.", "Sunlight (AM1.5G) offers 25.3 mA/cm² above the band gap of 1.60 eV, of which a film 500 nm thick on a mirror, with no reflection at its front, absorbs 20.1 by direct transitions. With only the radiative loss of a perfect absorber with that gap, a film's efficiency would be 24.0%. That is as uncertain as the absorption near the edge.", "The shift exceeds the gap that it corrects, so the strength of the absorption near the edge is uncertain. Where that absorption is strong, the index is uncertain too, even at long wavelengths. In a magnet one shift for all transitions is crude, and those within an ion's own shell, which colour many such crystals, are missing. If p, d or f levels of Ir form a band edge, spin–orbit coupling mixes them, which can brighten a weak or forbidden transition, though not one that parity forbids, and can shrink the spread between polarisations.", "HSE06 can hold up moments and open a false gap in a compound of a 4d or 5d metal that is really a metal, as many ruthenates and molybdates are.", "The remaining notes are on the crystal's structure and ground state.", "Without a U, the gap in r²SCAN of a compound with moments on an open d shell can be several times too narrow.", "By the formula's charges, its Ir has four 5d electrons, and in an octahedron spin–orbit coupling usually leaves such an ion with no moment (J = 0). So the real crystal may well have no moments on Ir, and no order of them. In our tests K₂OsBr₆ and Ba₂YIrO₆ kept their moments even with the coupling, though both are really non-magnetic (Warzanowski et al., doi:10.1103/PhysRevB.108.125120, 2023; and Hammerath et al., arXiv:1707.06027, 2017)."]}, "run_times": {"this_property": ["HSE06 single point with band energies (18 atoms, 32 k-points, bands at 2 k-points, spin-polarised): 2.5 min on 32 vCPUs (Intel Xeon).", "r²SCAN single point with independent-particle optics, 2 runs (18 atoms, 256 k-points, spin-polarised): 65 s (1 k-point for the optics, 58 empty bands) and 14 min (88 empty bands, k·p interpolation between the k-points) on 16 vCPUs (Intel Xeon).", "Together these used 5.5 vCPU-hours."]}}